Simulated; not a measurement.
{"formula": "Ag2Al2Te3S", "space_group": "C2", "property": "point defect", "of": {"defect": "N on S's site"}, "method": {"name": "r²SCAN+rVV10 supercell at one k-point, searched from several starting structures in PBEsol, corrected for its size, and set against HSE06's band edges", "program": "VASP 6.6.1, with our DFT code for the band edges and the permittivity, and pydefect 0.10.1 for the correction", "known_error": "Twenty-four acceptors' levels were 0.26 eV from measured ones on average, and mostly too deep; formation energies were 0.5 eV off for Schottky and Frenkel pairs, nearly all in halides, and a like calculation of neutral oxygen vacancies was 0.8 eV off."}, "notes": ["Charges from +1 to −1 were calculated, in a supercell of 48 atoms whose images lie 11.5 Å apart. There, at one mean-value k-point, away from Γ, VASP relaxed eight defect structures with PBEsol, and then, with r²SCAN+rVV10, the best at each charge that the defect held. A relaxation stops, often at its first step in the second functional, once it is predicted to gain under 4 meV more in the first or 8 meV in the second, and that gain is counted. One that runs out of steps may have up to 50 meV left. The size correction (after Kumagai and Oba) uses a static permittivity of 8.9 to 9.5 by axis.", "N₂ is taken as no richer than at 1000 K and 1 bar, and all else is at 0 K.", "Only the nearest neighbours are listed, so longer bonds may be left out.", "The remaining notes are on the crystal's structure and ground state.", "r²SCAN+rVV10 puts Cu's and Ag's filled d levels too high, so such a compound's gap is typically 0.6 to 1.1 eV too narrow, and can close."], "caution": "Some of these results are doubtful; see the notes after them.", "structure": {"cell": {"a": 12.931, "b": 6.252, "c": 6.12, "beta": 116.75}, "sites": [["Ag", "4c", 0.1121, 0, 0.8313], ["Al", "4c", 0.1183, 0.4647, 0.3849], ["Te", "2a", 0, 0.7032, 0], ["Te", "4c", 0.2476, 0.2207, 0.2635], ["S", "2b", 0, 0.2751, 0.5]], "relaxed_in": "r²SCAN+rVV10", "starting_structure": "a calculated one, made by putting other elements into a structure from the Materials Project or the Crystallography Open Database and relaxing it with the learned potential PET-OMat"}, "values": {"host_band_gap_eV": 2.15, "stable_charges": [0, -1], "transition_levels": [{"charges": "0/-1", "above_valence_band_eV": 0.07, "below_conduction_band_eV": 2.09, "kind": "shallow acceptor"}], "formation_energy_with_fermi_level_at_valence_band_top_eV": {"0": 2.95, "-1": 3.02}, "formation_energy_with_fermi_level_in_mid_gap_eV": 1.94, "growth_for_these_energies": {"favours_the_defect": "most", "chemical_potentials_from_elements_at_0_K_eV": {"N": -1.89, "S": -1.12}, "in_equilibrium_with": ["the phases into which the crystal would decompose, in its place", "elemental Te", "solid Ag₂Te from the Materials Project", "solid Al₂S₃ from the Materials Project", "solid AgAlTe₂ from the Materials Project", "solid AlN from the Materials Project"]}}, "ground_state": {"method": "r²SCAN+rVV10", "program": "our DFT code", "energy_above_hull_meV_per_atom": 37, "magnetic_order": "none"}, "notes_on_the_results": {"notes": ["Aligned by the mean electrostatic potential, HSE06's valence-band top lies 0.35 eV below r²SCAN+rVV10's, and its conduction-band bottom 0.12 eV above r²SCAN+rVV10's, whose gap is 1.69 eV with the supercell's settings. These values leave out spin–orbit coupling, which narrows the ground state's gap by 0.09 eV. Unless it is said below, a deep level stays put while those edges move, so its depth changes by that edge's shift.", "The level (0/−1) is shallow: no deeper state of its hole was found by a search that began in PBEsol, and a hydrogen-like model with a calculated band mass of 0.42 free-electron masses binds it by roughly 0.067 eV.", "At a charge of −1, it has 2 Al at 1.80 Å and 2 Ag at 2.27 Å, where S had 2 Al at 2.28 Å and 2 Ag at 2.55 Å, and lies 0.3 Å off the site.", "These energies put the crystal 37 meV per atom above its competing phases of other formulas, so it is taken as level with them, which narrows the chemical potentials' range or fixes them.", "At a charge of +1 at least one starting structure didn't settle, or rearranged the whole cell, and is left out.", "With the Fermi level at the valence-band top, the formation energy is 3.24 eV at a charge of +1. By these runs that charge is never stable, and in a larger cell the defect may not keep it."]}, "run_times": {"this_property": ["Our DFT code, r²SCAN single point, 2 runs (8 atoms): 8 s (48 k-points) and 11 s (180 k-points) on 4 vCPUs.", "Our DFT code, r²SCAN single point with band energies, 3 runs (8 atoms): from 8 s (48 k-points, bands at 5 k-points) to 20 s (48 k-points, bands at 106 k-points) on 4 vCPUs, summing to 36 s.", "Our DFT code, HSE06 single point with band energies (8 atoms, 50 k-points, bands at 4 k-points): 2.2 min on 16 vCPUs (AMD EPYC).", "Our DFT code, r²SCAN DFPT Γ-point phonons, permittivity and Born charges with their ground state (8 atoms, 72 k-points, further k-points of its own for the field's response): 76 s on 16 vCPUs (Intel Xeon).", "pydefect, finite-size charge corrections, 8 runs: 2 to 3 s each on 4 vCPUs (AMD EPYC), summing to 18 s.", "Its runs, timed or not, include those on the perfect crystal, and any on an element, but not those behind its hull of competing phases."]}}